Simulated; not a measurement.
{"formula": "C18H20", "space_group": "P2_1/c", "property": "effective masses", "method": {"name": "r²SCAN+rVV10 without spin–orbit coupling or phonons, as the bare bands' conductivity masses, averaged over each edge's carriers at 300 K", "program": "The DFT code and BoltzTraP2 26.3.1"}, "notes": ["A carrier's mass is the harmonic mean over directions.", "The distance to the next band is the least at one k-point, among the states within 0.1 eV of the edge.", "Coordinates of k are in the reciprocal axes of the conventional cell.", "The remaining notes are on the crystal's structure and ground state.", "In a crystal of molecules, the gap in r²SCAN+rVV10 was typically 35 to 45% narrower than by G₀W₀ in our tests."], "caution": "Some of these results are doubtful; see the notes after them.", "structure": {"cell": {"a": 5.35, "b": 17.623, "c": 7.34, "beta": 115.55}, "sites": [["C", "4e", 0.0457, 0.021, 0.3226], ["C", "4e", 0.0337, 0.5627, 0.8761], ["C", "4e", 0.0342, 0.7093, 0.4953], ["C", "4e", 0.062, 0.1127, 0.808], ["C", "4e", 0.1214, 0.6624, 0.6639], ["C", "4e", 0.147, 0.0712, 0.5098], ["C", "4e", 0.2396, 0.2074, 0.1495], ["C", "4e", 0.3361, 0.1109, 0.9553], ["C", "4e", 0.4246, 0.1579, 0.1238], ["H", "4e", 0.1525, 0.1307, 0.4686], ["H", "4e", 0.1793, 0.0277, 0.245], ["H", "4e", 0.1621, 0.5389, 0.2849], ["H", "4e", 0.18, 0.7475, 0.4765], ["H", "4e", 0.2455, 0.5801, 0.9787], ["H", "4e", 0.3069, 0.2444, 0.2803], ["H", "4e", 0.3355, 0.6649, 0.7766], ["H", "4e", 0.3607, 0.0552, 0.6108], ["H", "4e", 0.3601, 0.6566, 0.2662], ["H", "4e", 0.4838, 0.0732, 0.9366]], "relaxed_in": "r²SCAN+rVV10", "starting_structure": "a measured one from the Crystallography Open Database"}, "values": {"electron_mass_mₑ": 3.4, "electron_masses_by_direction_mₑ": {"at 3° from a": 1.5, "at 3° from the normal to the ab plane": 7.3, "along b": 17}, "electron_density_of_states_mass_mₑ": 5.6, "effective_density_of_conduction_states_at_300_K_per_cm3": 3.3e+20, "conduction_bottom_at": "zone-boundary point k = (0, 0.5, 0.5)", "distance_to_the_next_conduction_band_eV": 0.0, "hole_mass_mₑ": 9.8, "hole_masses_by_direction_mₑ": {"at 16° from c": 6.8, "along b": 9.0, "at 16° from the normal to the bc plane": 20}, "hole_density_of_states_mass_mₑ": 12, "effective_density_of_valence_states_at_300_K_per_cm3": 1.1e+21, "valence_top_at": "near k = (0, 0, 0.4)", "distance_to_the_next_valence_band_eV": 0.0}, "ground_state": {"method": "r²SCAN+rVV10", "program": "dft", "energy_above_hull_meV_per_atom": 102, "magnetic_order": "none"}, "notes_on_the_results": {"notes": ["Two bands meet at the conduction bottom, to within 5 meV.", "HSE06 puts the valence top at Γ, so the holes' masses may differ from these.", "The remaining notes are on the crystal's structure and ground state.", "Its volume ends 8% smaller than in the measured structure from which it began. The calculation leaves out thermal and zero-point expansion."], "on_the_method": {"known_error": "We have no test on crystals of molecules or on bands as narrow as its electrons' and holes', whose masses depend strongly on the functional, and whose real carriers often hop as small polarons."}}, "run_times": {"this_property": ["r²SCAN+rVV10 single point with band energies, 6 runs (76 atoms, 18 k-points): from 9 s (bands at 1 k-point) to 54 s (bands at 320 k-points) on 16 vCPUs (AMD EPYC), summing to 3.5 min.", "BoltzTraP2, band interpolation and Boltzmann transport (76 atoms, 14 bands, 463 irreducible k-points): 5 s on 4 vCPUs (AMD EPYC).", "Together these used 57 vCPU-minutes."]}}